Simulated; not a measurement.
{"material": "amorphous SiO₂/largely crystalline HfO₂ with an oxide layer of 75% Li and 25% Th", "family": "dipole layers between amorphous silica and largely crystalline hafnia", "design": {"dopant": "Th", "codopant": "Li", "share": 75}, "added_cations_1e14_per_cm2": {"Li": 5.44, "Th": 1.81}, "method": "Learned potentials made this structure. NEP89 quenched the two films, and PET-MAD relaxed them, and then, with every mass set to 25 u, melted the middle of the stack at 5000 K, held it at 3200 K for 4.5 ps, cooled it to 1400 K in 9 ps and then to 100 K, and relaxed it. r²SCAN at 500 eV (PAW, Γ point, dipole correction) then relaxed it for up to 12 steps, towards 0.12 eV/Å. Atoms tagged 0 stayed where the potentials put them, and those tagged 2 moved as one body. The undoped stacks' and crystalline oxides' values were calculated beforehand in the DFT code, with the same PAW files. A threshold shift is the vacuum step of a blank, which is the same stack with a layer of HfO₂, less this stack's.", "check_against_measurements": "This method missed its check: for six elements, differences between mean shifts were 0.32 V off, where 0.25 was allowed and predicting no change gives 0.44. That supports a large change's direction, and not its size. The other quantities are unchecked. No measured shift was compared for Li. No measured shift was compared for Th.", "limits": "There is no silicon channel, gate metal or fixed charge, and the layer was put at the interface by hand. The potentials have no explicit long-range electrostatics. PET-MAD's energies favour large dipoles more than r²SCAN's do, so it probably exaggerates differences between layers. The slab's free faces can set its gap. The melt's height is fixed by an assumed volume for each oxide, which the added thickness mostly repeats.", "note": "This is one small glass. Its step scatters from glass to glass by 0.6 to 1.2 V, depending on the layer, so only the mean of many is a prediction. A state's shares are as the DFT code divides it among the atoms, and another division would give other shares.", "zero_of_the_shifts": "The blank only adds HfO₂ to HfO₂, which should shift nothing, yet its vacuum step lies 0.26 ± 0.05 V from that of the stack with no layer, for an unknown cause. So the zero of these shifts is unsure by about that much, and those from the blank were mostly more negative than the measured ones.", "threshold_shift_of_all_cells_V": {"mean": -0.895, "standard_error": 0.072, "cells": 128, "mean_from_the_stack_with_no_layer": -0.631}, "r2SCAN": {"vacuum_step_hafnia_less_silica_eV": 1.684, "slab_gap_eV": 2.462, "highest_filled_state_shares": {"Si": 0.0, "O": 0.94, "Hf": 0.05, "Li": 0.01, "Th": 0.0}, "lowest_empty_state_shares": {"Si": 0.3, "O": 0.64, "Hf": 0.0, "Li": 0.06, "Th": 0.0}, "threshold_shift_V": -2.951, "largest_force_left_eV_per_angstrom": 0.074, "dopants": {"Li": {"effective_coordination_number": 3.04, "oxygen_bond_angstrom": 1.921, "share_of_its_oxygens_on_Si": 0.53, "share_of_its_oxygens_on_Hf": 0.47}, "Th": {"effective_coordination_number": 6.13, "oxygen_bond_angstrom": 2.371, "share_of_its_oxygens_on_Si": 0.36, "share_of_its_oxygens_on_Hf": 0.71}}, "Si_O_Si_bridges": 44, "oxygens_on_one_Si": 8, "O_O_bonds": 0}, "structure_from_the_learned_potentials": {"cell_angstrom": [10.5, 10.5, 28.0], "elements": "Si O Si O O O O O O Si O O Si O O O Si O O O Si O O O Si O O O O O Si O Si Si Si Si Si Si O O O O O Si Si O O O Si O O Si O Si Si O O Si O Si O O O O Si O O O O O Si O O O O Hf O O O O Hf O O Hf O Hf Hf O O O O O Hf O Hf O Hf O Hf Hf Hf O Hf O Hf O Hf O Hf O O Hf O O Hf O Hf O O O O O O Hf Hf Hf Hf O O O O Hf O O O O O O O O O Hf O O Li O O O Li Li O Th Li Li Th Li O O O", "tags": "110101100111101110000000111110101111000111001001001010011001101110010001122221121222121211112112111212122211222112112211121112211222222211112212111111111111111", "positions_angstrom": [[0.32, 3.496, 10.937], [10.126, 2.33, 11.847], [9.562, 9.841, 6.526], [0.311, 8.102, 12.373], [8.583, 8.67, 5.918], [1.462, 4.384, 11.634], [3.645, 3.111, 10.746], [3.155, 3.699, 8.081], [9.185, 4.072, 5.821], [4.571, 6.22, 13.476], [3.151, 0.654, 9.738], [10.133, 10.393, 11.292], [7.794, 7.639, 9.711], [2.905, 9.26, 7.814], [4.155, 8.848, 10.236], [6.99, 3.546, 10.424], [2.892, 9.556, 9.458], [1.441, 1.63, 7.517], [7.373, 2.01, 6.001], [2.531, 6.176, 7.531], [7.741, 3.559, 6.452], [5.068, 5.57, 7.811], [2.299, 7.861, 5.591], [6.284, 1.317, 8.272], [3.869, 1.516, 10.957], [1.096, 2.788, 9.716], [9.302, 8.19, 10.102], [8.244, 4.915, 12.415], [8.945, 7.046, 14.011], [8.574, 0.166, 7.543], [6.214, 0.859, 12.337], [7.752, 3.458, 8.108], [5.24, 8.596, 11.44], [7.185, 2.367, 9.281], [8.074, 4.72, 10.868], [9.099, 1.135, 11.31], [7.122, 0.737, 7.016], [2.515, 6.272, 5.914], [0.587, 4.054, 7.537], [3.26, 1.055, 12.346], [7.848, 0.864, 12.268], [3.317, 5.516, 9.939], [2.121, 0.061, 5.613], [1.067, 1.28, 5.948], [10.498, 7.458, 13.882], [4.037, 5.784, 5.437], [10.129, 0.573, 5.614], [1.461, 9.0, 10.097], [3.575, 5.255, 8.365], [0.416, 9.106, 7.038], [9.598, 4.331, 10.267], [7.108, 8.424, 6.617], [3.46, 3.468, 14.709], [5.492, 5.781, 6.25], [1.964, 9.177, 6.488], [5.663, 9.831, 12.41], [5.541, 1.363, 10.894], [1.657, 3.068, 8.253], [7.347, 8.009, 8.177], [3.071, 4.536, 11.242], [0.392, 8.464, 15.133], [6.373, 9.893, 6.458], [7.818, 6.012, 9.871], [3.617, 6.449, 14.765], [0.063, 8.848, 10.951], [0.985, 2.749, 5.239], [1.237, 5.369, 5.365], [8.458, 1.522, 9.865], [6.233, 7.219, 5.984], [6.572, 4.59, 5.924], [0.334, 4.105, 5.936], [6.678, 8.157, 10.76], [2.142, 6.547, 16.902], [2.227, 8.207, 20.941], [0.464, 3.273, 22.756], [3.976, 7.093, 21.227], [5.722, 5.686, 20.742], [1.687, 9.143, 17.63], [0.468, 4.273, 18.797], [7.48, 0.466, 22.693], [7.164, 2.692, 16.961], [3.972, 3.277, 22.754], [0.47, 0.464, 22.698], [3.97, 1.842, 21.229], [5.274, 1.898, 16.89], [0.476, 7.09, 21.234], [0.247, 7.609, 17.337], [7.468, 3.276, 22.752], [0.512, 6.836, 19.104], [10.206, 0.883, 16.686], [1.58, 0.874, 14.327], [3.761, 5.13, 12.522], [9.218, 4.426, 22.329], [2.277, 1.288, 16.937], [5.65, 5.903, 18.602], [2.214, 0.43, 20.744], [1.124, 10.286, 15.822], [2.31, 3.965, 17.12], [9.004, 5.092, 18.622], [2.218, 4.425, 22.329], [2.473, 0.283, 18.687], [5.72, 2.958, 20.934], [3.705, 8.1, 16.954], [3.968, 5.717, 22.695], [0.466, 1.84, 21.227], [3.982, 8.525, 22.756], [8.91, 0.276, 18.389], [4.22, 9.673, 18.197], [5.721, 4.427, 22.323], [7.476, 8.526, 22.754], [5.726, 8.21, 20.932], [5.829, 0.453, 18.548], [0.565, 1.404, 19.038], [9.219, 5.686, 20.748], [2.333, 5.376, 18.673], [7.409, 1.823, 19.115], [9.229, 9.678, 22.325], [9.229, 8.208, 20.94], [3.975, 1.552, 19.17], [7.546, 0.714, 16.956], [4.181, 4.54, 18.673], [0.481, 8.522, 22.761], [9.139, 3.357, 17.345], [0.604, 2.751, 17.335], [2.26, 4.919, 15.307], [7.471, 1.842, 21.223], [5.729, 9.675, 22.324], [7.575, 6.673, 19.119], [3.309, 9.563, 15.58], [5.723, 0.433, 20.742], [7.467, 5.718, 22.701], [7.476, 7.093, 21.228], [3.972, 0.466, 22.697], [2.217, 2.954, 20.944], [9.224, 0.432, 20.737], [2.212, 5.682, 20.746], [7.254, 9.661, 18.935], [7.014, 4.453, 18.066], [3.769, 7.005, 19.052], [9.43, 6.072, 16.882], [0.47, 5.715, 22.706], [2.227, 9.675, 22.329], [9.427, 8.952, 17.737], [9.218, 2.96, 20.935], [9.395, 4.604, 8.47], [6.016, 5.672, 13.799], [0.764, 6.041, 14.19], [5.483, 7.229, 17.082], [7.396, 6.613, 13.074], [1.391, 0.944, 12.565], [7.431, 3.502, 15.172], [9.132, 4.807, 14.823], [3.941, 2.93, 17.813], [6.021, 3.772, 13.941], [3.824, 1.316, 14.817], [7.602, 8.154, 17.946], [5.737, 1.742, 13.562], [4.673, 7.51, 12.455], [0.495, 3.72, 15.372]]}, "structure_after_r2SCAN": {"cell_angstrom": [10.5, 10.5, 28.0], "elements": "Si O Si O O O O O O Si O O Si O O O Si O O O Si O O O Si O O O O O Si O Si Si Si Si Si Si O O O O O Si Si O O O Si O O Si O Si Si O O Si O Si O O O O Si O O O O O Si O O O O Hf O O O O Hf O O Hf O Hf Hf O O O O O Hf O Hf O Hf O Hf Hf Hf O Hf O Hf O Hf O Hf O O Hf O O Hf O Hf O O O O O O Hf Hf Hf Hf O O O O Hf O O O O O O O O O Hf O O Li O O O Li Li O Th Li Li Th Li O O O", "tags": "110101100111101110000000111110101111000111001001001010011001101110010001122221121222121211112112111212122211222112112211121112211222222211112212111111111111111", "positions_angstrom": [[0.346, 3.546, 10.974], [10.101, 2.393, 11.839], [9.562, 9.841, 6.526], [0.254, 8.198, 12.229], [8.583, 8.67, 5.918], [1.538, 4.422, 11.628], [3.641, 3.087, 10.66], [3.155, 3.699, 8.081], [9.185, 4.072, 5.821], [4.488, 6.241, 13.458], [3.208, 0.695, 9.564], [10.074, 10.479, 11.199], [7.8, 7.631, 9.683], [2.905, 9.26, 7.814], [4.146, 8.869, 10.19], [6.923, 3.601, 10.363], [2.897, 9.6, 9.427], [1.441, 1.63, 7.517], [7.373, 2.01, 6.001], [2.531, 6.176, 7.531], [7.741, 3.559, 6.452], [5.068, 5.57, 7.811], [2.299, 7.861, 5.591], [6.284, 1.317, 8.272], [3.868, 1.498, 10.849], [1.072, 2.831, 9.714], [9.279, 8.267, 9.989], [7.93, 5.079, 12.304], [8.599, 7.337, 13.658], [8.574, 0.166, 7.543], [6.153, 0.894, 12.306], [7.752, 3.458, 8.108], [5.22, 8.588, 11.393], [7.136, 2.376, 9.29], [8.016, 4.767, 10.788], [9.053, 1.224, 11.325], [7.122, 0.737, 7.016], [2.515, 6.272, 5.914], [0.587, 4.054, 7.537], [3.166, 0.932, 12.145], [7.796, 0.986, 12.285], [3.324, 5.522, 9.928], [2.121, 0.061, 5.613], [1.067, 1.28, 5.948], [10.17, 7.63, 13.682], [4.037, 5.784, 5.437], [10.129, 0.573, 5.614], [1.431, 9.118, 10.022], [3.575, 5.255, 8.365], [0.416, 9.106, 7.038], [9.6, 4.388, 10.341], [7.108, 8.424, 6.617], [2.839, 3.533, 14.34], [5.492, 5.781, 6.25], [1.964, 9.177, 6.488], [5.72, 9.826, 12.298], [5.549, 1.368, 10.804], [1.657, 3.068, 8.253], [7.347, 8.009, 8.177], [3.153, 4.509, 11.228], [-0.006, 8.66, 14.913], [6.373, 9.893, 6.458], [7.905, 6.001, 9.686], [3.258, 6.399, 14.46], [0.016, 8.948, 10.842], [0.985, 2.749, 5.239], [1.237, 5.369, 5.365], [8.428, 1.571, 9.863], [6.233, 7.219, 5.984], [6.572, 4.59, 5.924], [0.334, 4.105, 5.936], [6.642, 8.026, 10.735], [1.647, 6.767, 16.617], [1.681, 8.468, 20.646], [-0.082, 3.535, 22.461], [3.43, 7.354, 20.933], [5.176, 5.948, 20.447], [1.176, 9.405, 17.353], [-0.059, 4.535, 18.5], [6.934, 0.728, 22.398], [6.657, 2.899, 16.7], [3.426, 3.539, 22.46], [-0.075, 0.726, 22.404], [3.424, 2.104, 20.935], [4.741, 2.147, 16.591], [-0.07, 7.352, 20.94], [-0.239, 7.86, 17.059], [6.922, 3.538, 22.457], [-0.011, 7.093, 18.82], [9.645, 1.158, 16.364], [1.188, 0.966, 14.017], [4.111, 5.009, 12.376], [8.673, 4.687, 22.034], [1.744, 1.494, 16.625], [5.135, 6.146, 18.314], [1.669, 0.691, 20.45], [0.58, 10.556, 15.574], [1.823, 4.141, 16.87], [8.47, 5.356, 18.364], [1.672, 4.686, 22.035], [1.943, 0.543, 18.418], [5.174, 3.219, 20.64], [3.203, 8.339, 16.779], [3.423, 5.978, 22.401], [-0.08, 2.101, 20.932], [3.436, 8.787, 22.461], [8.386, 0.486, 18.13], [3.695, 9.925, 17.984], [5.175, 4.688, 22.029], [6.93, 8.787, 22.459], [5.181, 8.471, 20.638], [5.311, 0.677, 18.297], [0.02, 1.632, 18.734], [8.673, 5.947, 20.454], [1.806, 5.61, 18.394], [6.873, 2.085, 18.818], [8.683, 9.94, 22.03], [8.684, 8.469, 20.646], [3.431, 1.815, 18.869], [6.986, 0.906, 16.711], [3.658, 4.798, 18.403], [-0.065, 8.784, 22.467], [8.604, 3.642, 17.08], [0.062, 3.001, 17.062], [1.77, 5.026, 15.053], [6.926, 2.103, 20.928], [5.183, 9.936, 22.03], [7.04, 6.922, 18.822], [2.927, 9.752, 15.346], [5.178, 0.695, 20.447], [6.921, 5.98, 22.406], [6.93, 7.354, 20.934], [3.427, 0.728, 22.403], [1.671, 3.215, 20.649], [8.679, 0.694, 20.443], [1.666, 5.943, 20.451], [6.741, 9.888, 18.697], [6.474, 4.719, 17.717], [3.232, 7.265, 18.756], [8.902, 6.358, 16.64], [-0.076, 5.976, 22.411], [1.682, 9.937, 22.035], [8.923, 9.204, 17.419], [8.672, 3.222, 20.641], [9.359, 4.743, 8.537], [5.935, 5.872, 13.982], [0.343, 6.191, 13.994], [4.987, 7.503, 16.809], [7.052, 6.879, 12.854], [1.318, 0.755, 12.29], [7.044, 3.537, 14.875], [8.561, 5.079, 14.704], [3.436, 3.187, 17.552], [5.757, 3.817, 13.586], [3.417, 1.431, 14.658], [7.063, 8.397, 17.627], [5.491, 1.777, 13.428], [4.641, 7.51, 12.398], [-0.043, 3.923, 15.135]]}, "run_times": ["melt and quench of 2 cells with the learned potential PET-MAD, 64 runs (159 atoms): 2,558 to 6,768 s each on 4 vCPUs (AMD EPYC, Intel Xeon).", "r²SCAN relaxation, 128 runs (159 atoms): 116 to 1,027 s each on 16 vCPUs (AMD EPYC, Intel Xeon).", "HSE06 single point, 4 runs (159 atoms): 545 to 753 s each on 16 vCPUs (Intel Xeon)."]}